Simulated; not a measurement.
{"property": "how strain changes a hop's barrier", "host": "polar orthorhombic HfO2", "formula": "HfO2", "defect": "an interstitial Ar", "symbol": "Ar_i", "method": "Plane-wave PAW DFT, in a supercell of 144 sites with one k-point away from Γ, Gaussian smearing of 0.01 eV and no symmetry, at 0 K and without vibrations, dispersion or spin–orbit coupling. The starts are the lowest form and the highest saddle of the lowest path for long-range travel that a search with elastic bands had found in r²SCAN, without strain and with an older build. r²SCAN relaxed the atoms to 0.005 eV/Å without strain, and to 0.01 at each strain of the series. The saddle, to twice those forces, came from a minimum-mode search that tested its curvature and order once but not its ends, and was mostly followed by relaxations across that mode and our own Newton steps along it. HSE06 and PBEsol each moved the atoms again, without strain. Each method has its own lattice and elastic constants, and its cutoff's middle is 570 eV in r²SCAN, 510 eV in HSE06 and 510 eV in PBEsol. Each relaxed cell was searched for lower electronic states. A strained one starts from the unstrained structure and magnetic order, so another form may come lower under strain. Dipoles come from the stress less the perfect supercell's, averaged over the defect's own symmetry.", "known_error": "This kind missed its check against measurements. The main methods missed five measured migration volumes, all small, by 93% of their mean size on average. Only one was in a host with a gap, germanium, where r²SCAN has the right sign but over twice the size. No saddle's anisotropy was checked. A migration volume can depend on the supercell's size, mostly in oxides and Ge. In r²SCAN a larger supercell changed 13 of 77 migration volumes by over 10% and 0.5 Å³, with a median of 19% among those. Ten of them were among the 32 in oxides, and two among the five in Ge.", "definitions": "Strain and stress are positive in tension. The conventional cell's a lies along x and its b in the plane of x and y, and tensors are listed as xx, yy, zz, yz, xz and xy. The elastic dipole is minus the formation energy's slope in the strain, with the atoms' chemical potentials fixed. The relaxation volume is that energy's slope in the pressure, where 1 Å³ is 6.24 meV/GPa. It's the crystal's change of volume at a fixed number of sites. An atom's listed neighbours are only its nearest, and may leave out bonds that are over about a tenth longer. The barrier is the saddle's energy over the lowest form's, which needn't lie beside it, and leaves out the defect's formation. The migration dipole is the saddle's less the mean over the lowest form's orientations, and a positive migration volume means that pressure raises the barrier. Under biaxial strain the crystal is a film on the named plane with a free face, and under uniaxial stress a bar along the named direction with free sides, both by linear elasticity.", "notes": ["This charge needn't be the stable one at a given Fermi level.", "Without strain, one such path runs only along one line, or any equivalent one, and the search found none as low that spreads further.", "At a biaxial strain of -2% in r²SCAN, the saddle may have changed its form, as an atom moved 0.40 Å.", "At a biaxial strain of -1% in r²SCAN, the saddle may have changed its form, as an atom moved 0.31 Å."], "host_crystal": {"space_group": "Pca2_1", "a_b_c_Å": {"r²SCAN": [5.246, 5.03, 5.059], "HSE06": [5.245, 5.034, 5.061], "PBEsol": [5.228, 5.018, 5.042]}, "volume_per_atom_Å3": {"r²SCAN": 11.12, "HSE06": 11.14, "PBEsol": 11.02}, "bulk_modulus_GPa": {"r²SCAN": 223, "HSE06": 222, "PBEsol": 222}, "elastic_constants_in_r²SCAN_GPa": {"C11": 391, "C12": 149, "C13": 112, "C22": 419, "C23": 134, "C33": 411, "C44": 98, "C55": 94, "C66": 138}, "band_gap_eV": {"r²SCAN": 4.94, "HSE06": 6.09, "PBEsol": 4.34}, "gap_under_pressure_meV_per_GPa": {"r²SCAN": 11.1, "HSE06": 8.8, "PBEsol": 11.4}}, "lowest_form": {"charge": 0, "net_spin_μB": 0, "structure_in_r²SCAN": {"point_group_within_0.1_Å": "1", "in_words": "One Ar lies between the sites, with 4 O at 2.39 to 2.44 Å, 3 Hf at 2.40 to 2.58 Å and 4 O at 2.73 to 2.81 Å. One O lies between the sites, with 3 Hf at 2.06 to 2.17 Å, 1 O at 2.40 Å and 1 Ar at 2.44 Å. A site of O, which in the perfect crystal has 3 neighbours at a mean 2.10 Å, is empty, with 2 Hf at 2.20 to 2.26 Å and 1 Hf at 2.46 Å from its middle. The host's other largest moves are O by 0.58 Å, Hf by 0.55 Å, O by 0.51 Å and O by 0.46 Å.", "nearest_atoms_Å": ["O 0.11 0.51 1.09", "Ar -0.02 -0.75 -0.99", "Hf 1.02 -1.33 1.09", "Hf -1.86 1.23 0.77", "Hf 0.36 1.23 3.12", "O -1.54 0.39 2.82", "O -1.15 -2.85 -0.85", "O -1.33 0.29 -2.71", "O 1.46 -0.26 -2.87", "Hf 0.51 1.44 -2.16", "O 1.37 -0.57 2.93", "Hf -2.29 -1.49 -1.96", "O -2.60 -0.47 -0.06", "O 2.53 -0.42 -0.06", "O 1.77 -2.80 -0.54", "O -0.60 -2.40 -3.19"]}, "Bader_charges_and_volumes_in_r²SCAN": "Ar -0.04 e and 14.1 Å³; O -1.33 e and 10.9 Å³; the perfect host's Hf +2.74 e and 9.8 Å³; the perfect host's O -1.37 e and 11.8 Å³", "elastic_dipole_eV": {"r²SCAN": [26.0, 20.7, 30.7, -5.8, 4.2, -0.3], "HSE06": [25.9, 20.5, 30.6, -6.1, 4.3, -0.3], "PBEsol": [24.3, 19.5, 28.6, -5.4, 3.8, -0.4]}, "relaxation_volume_Å3": {"r²SCAN": 18.8, "HSE06": 18.8, "PBEsol": 17.6}}, "saddle": {"charge": 0, "net_spin_μB": 0, "structure_in_r²SCAN": {"point_group_within_0.1_Å": "1", "in_words": "One Ar lies between the sites, with 6 O at 2.37 to 2.63 Å, 3 Hf at 2.44 to 2.59 Å and 1 Hf at 2.85 Å. One O lies between the sites, with 3 Hf at 2.07 to 2.15 Å, 1 Ar at 2.37 Å and 2 O at 2.39 to 2.45 Å. A site of O, which in the perfect crystal has 3 neighbours at a mean 2.10 Å, is empty, with 1 Hf at 2.12 Å, 1 Hf at 2.29 Å and 1 Hf at 2.52 Å from its middle. The host's other largest moves are O by 0.91 Å, O by 0.59 Å, O by 0.58 Å and Hf by 0.49 Å.", "nearest_atoms_Å": ["O 0.35 0.29 1.11", "Ar -0.51 -0.29 -1.02", "Hf 1.12 -1.61 0.91", "Hf -1.62 1.06 0.90", "Hf 0.63 0.97 3.14", "O 1.56 -0.85 2.83", "O -1.06 -0.57 -3.33", "Hf 1.02 1.30 -2.07", "O -1.32 0.21 2.91", "O -0.41 2.31 -0.66", "O -2.43 -0.75 0.49", "Hf -1.97 -1.99 -2.13", "O -0.63 -2.76 -0.71", "O 1.56 -0.56 -2.63"]}, "Bader_charges_and_volumes_in_r²SCAN": "Ar -0.04 e and 14.8 Å³; O -1.33 e and 10.8 Å³", "elastic_dipole_eV": {"r²SCAN": [20.7, 20.4, 38.1, -3.6, 1.3, 11.2], "HSE06": [20.6, 20.9, 37.9, -4.4, 1.2, 11.5], "PBEsol": [18.5, 16.6, 33.2, -1.1, 1.1, 8.9]}, "relaxation_volume_Å3": {"r²SCAN": 19.2, "HSE06": 19.3, "PBEsol": 16.8}}, "hop": {"largest_moves_between_its_ends": "Ar by (-2.6, 1.2, 0.0) Å, O by (-0.2, -0.3, -1.1) Å and O by (0.1, -0.3, 1.1) Å", "barrier_eV": {"r²SCAN": 1.54, "HSE06": 1.56, "PBEsol": 1.43}, "migration_dipole_eV": {"r²SCAN": [-5.4, -0.3, 7.4, -3.6, 1.3, 11.2], "HSE06": [-5.3, 0.4, 7.4, -4.4, 1.2, 11.5], "PBEsol": [-5.8, -2.9, 4.6, -1.1, 1.1, 8.9]}, "migration_volume_Å3": {"r²SCAN": 0.4, "HSE06": 0.5, "PBEsol": -0.8}, "slopes_of_the_barrier": {"meV_per_%_of_biaxial_strain": {"(0 0 1)": {"r²SCAN": 101, "HSE06": 92, "PBEsol": 116}}, "meV_per_%_of_strain_under_uniaxial_stress": {"[1 0 0]": {"r²SCAN": 66, "HSE06": 66, "PBEsol": 57}}}, "classical_rates_with_an_assumed_prefactor_of_1e13_per_s": {"at_400_°C": {"log10_of_hops_per_s": {"r²SCAN": 1.5, "HSE06": 1.4, "PBEsol": 2.3}, "factor_at_1_GPa_of_pressure": {"r²SCAN": 0.96, "HSE06": 0.95, "PBEsol": 1.1}, "range_of_the_methods_in_decades": 0.9}}}, "agreement_of_the_methods": "Each of the defect's volumes and slopes has 3 methods. Of the 5 that aren't close to zero, they differ on the sign of 1 (the migration volume), and their range is a median 14% of the largest size.", "series_in_r²SCAN": {"hydrostatic_pressure": {"volume_change_%": [-1.5, 0.0, 1.5], "pressure_GPa": [3.49, 0.0, -3.19], "lowest_form": {"change_in_formation_energy_meV": [394, 0, -390], "mean_distance_from_Ar_to_its_4_nearest_O_Å": [2.399, 2.415, 2.433]}, "saddle": {"change_in_formation_energy_meV": [383, 0, -403], "mean_distance_from_Ar_to_its_6_nearest_O_Å": [2.492, 2.501, 2.522]}, "barrier_eV": [1.532, 1.543, 1.529]}, "biaxial_strain_on_(0 0 1)": {"strain_%": [-2.0, -1.0, 0.0, 1.0, 2.0], "stress_GPa": [-10.48, -5.03, 0.0, 4.53, 8.4], "volume_change_per_unit_strain": 1.4, "lowest_form": {"change_in_formation_energy_meV": [531, 275, 0, -291, -598], "mean_distance_from_Ar_to_its_4_nearest_O_Å": [2.393, 2.403, 2.415, 2.429, 2.445]}, "saddle": {"change_in_formation_energy_meV": [252, 158, 0, -192, -395], "mean_distance_from_Ar_to_its_6_nearest_O_Å": [2.481, 2.496, 2.501, 2.516, 2.533]}, "barrier_eV": [1.265, 1.426, 1.543, 1.642, 1.746]}, "uniaxial_stress_along_[1 0 0]": {"strain_%": [-1.0, 0.0, 1.0], "stress_GPa": [-3.38, 0.0, 3.15], "volume_change_per_unit_strain": 0.52, "lowest_form": {"change_in_formation_energy_meV": [140, 0, -149], "mean_distance_from_Ar_to_its_4_nearest_O_Å": [2.411, 2.415, 2.421]}, "saddle": {"change_in_formation_energy_meV": [75, 0, -81], "mean_distance_from_Ar_to_its_6_nearest_O_Å": [2.495, 2.501, 2.507]}, "barrier_eV": [1.478, 1.543, 1.611]}}, "run_times": ["r²SCAN relaxation and search for lower states of the perfect supercell, in the DFT code (144 atoms): 171 s on 16 vCPUs (AMD EPYC).", "r²SCAN relaxation and search for lower states, in the DFT code (145 atoms): 149 s on 16 vCPUs (AMD EPYC).", "r²SCAN relaxations and searches for lower states under strain of the perfect supercell, in the DFT code, 3 runs (144 atoms): 252 to 462 s each on 16 vCPUs (AMD EPYC).", "r²SCAN relaxations and searches for lower states under strain, in the DFT code (145 atoms): 1,122 s on 16 vCPUs (AMD EPYC).", "r²SCAN saddle search and search for lower states, in the DFT code (145 atoms): 678 s on 16 vCPUs (AMD EPYC).", "r²SCAN saddle searches and searches for lower states under strain, in the DFT code (145 atoms): 2,002 s on 16 vCPUs (AMD EPYC).", "HSE06 relaxation and search for lower states of the perfect supercell, in the DFT code (144 atoms): 43 s on one H200.", "HSE06 relaxation and search for lower states, in the DFT code (145 atoms): 2,087 s on 16 vCPUs (AMD EPYC).", "HSE06 saddle search and search for lower states, in the DFT code (145 atoms): 1,732 s on 16 vCPUs (AMD EPYC).", "PBEsol relaxation and search for lower states of the perfect supercell, in the DFT code (144 atoms): 105 s on 8 vCPUs (AMD EPYC).", "PBEsol relaxation and search for lower states, in the DFT code (145 atoms): 279 s on 8 vCPUs (Intel Xeon).", "PBEsol saddle search and search for lower states, in the DFT code (145 atoms): 1,073 s on 8 vCPUs (Intel Xeon)."]}